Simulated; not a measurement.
{"title": "Os dissolved in Al₃Sc", "series": ["Guests in Al₃Sc, on the Al site", "Guests in Al₃Sc, on the Sc site", "Os in intermetallic compounds, on a host atom's site"], "method": "Plane-wave PAW DFT in our DFT code, in a neutral periodic cell of the ideal crystal, of fixed size, at 0 K, with no zero-point energy or spin–orbit coupling. The learned potential PET-OMat-S 1.0 proposed starting structures, and gives none of the values. r²SCAN relaxed them with quicker settings: a 2×2×2 k-mesh, a smearing of 0.2 eV, coarser grids, larger cores for a host's late metals, and plane waves that fade out around 390 eV. r²SCAN's energies are single points at those structures, on a 6×6×6 mesh (interpolated from a coarser one) with that cutoff at 570 eV and a search for lower electronic and magnetic states, and are extrapolated from a smearing of 0.1 eV to none. PBEsol, RPBE and optB86b-vdW gave single points on the coarse mesh, with spin only where r²SCAN has moments and with those structures stretched to each one's own lattice, and take r²SCAN's correction for the mesh.", "definitions": "A solution energy is that of putting one guest atom in the crystal, and is positive where that costs energy. The guest comes from hexagonal close-packed Os. A removed host atom goes to a reservoir at either of two limits. Each is where the host meets that pure element (face-centred cubic Al; hexagonal close-packed Sc) or, if that comes first, where the other element's vacancies cost nothing. Each method has its own limits, which are named as in r²SCAN. These are outer bounds, which ignore antisites, the host's other compounds and any that the guest would form. A relaxation volume is by how much the defect would swell a free crystal, from the cell's pressure. The strain energy is roughly what that swelling would take off the solution energy, and hasn't been taken off. A route's highest saddle includes the making of any vacancy, and so is its activation energy in equilibrium, along its easiest direction. Routes and sites that aren't listed aren't compared, and may be lower.", "known_errors": "These solution energies haven't been checked against measurements. In compounds, activation energies were on average 51% off the measured ones, and 9 of 10 were too high. That misses our mark for the values. In tests, a final mesh 1.6 times as dense moved 9 solution energies by 0.03 eV on average (0.9% of their size, and 0.06 eV at most). Cells of twice the size moved 15 solution energies by 0.05 eV on average (1.4% of their size, and 0.19 eV at most). VASP in our DFT code's place moved 9 solution energies by 0.01 eV on average (0.3% of their size, and 0.03 eV at most).", "host": {"name": "Al₃Sc", "structure": "Cu₃Au type", "space_group": "Pm-3m (221)", "r²SCAN lattice constants, Å": [4.087, 4.087, 4.087], "r²SCAN bulk modulus, GPa": 94, "supercell": "108 sites, at least 12.26 Å from their images", "formation energy, eV per atom": {"r²SCAN": -0.49, "PBEsol": -0.47, "RPBE": -0.44, "optB86b-vdW": -0.48}, "r²SCAN mean Bader charges, e": {"Al": -0.42, "Sc": 1.26}, "r²SCAN chemical potentials, in eV from the pure elements'": {"Al-rich": {"Al": 0.0, "Sc": -1.97}, "Sc-rich": {"Al": -0.66, "Sc": 0.0}}}, "sites": {"on the Al site": {"solution energy, eV": {"against pure Al": {"r²SCAN": -0.23, "PBEsol": 0.0, "RPBE": -0.14, "optB86b-vdW": -0.05}, "Al-rich": {"r²SCAN": -0.23, "PBEsol": 0.0, "RPBE": -0.14, "optB86b-vdW": -0.05}, "Sc-rich": {"r²SCAN": -0.89, "PBEsol": -0.63, "RPBE": -0.72, "optB86b-vdW": -0.69}}, "agreement": "r²SCAN, PBEsol, RPBE and optB86b-vdW put its value against pure Al from -0.23 to 0.00 eV, a spread of 100% of r²SCAN's value.", "in r²SCAN": {"guest's nearest atoms' distances, Å": {"Al": [2.75, 2.75, 2.75, 2.75, 2.75, 2.75, 2.75, 2.75], "Sc": [2.93, 2.93, 2.93, 2.93]}, "guest's Bader charge, e": -3.76, "guest's Bader volume, Å³": 33.1, "guest's moment, μB": 0.0, "relaxation volume, Å³": -3.1, "those distances in the perfect crystal, Å": {"Al": [2.89, 2.89, 2.89, 2.89, 2.89, 2.89, 2.89, 2.89], "Sc": [2.89, 2.89, 2.89, 2.89]}, "guest's distance from the site, Å": 0.0, "largest move of a host atom, Å": 0.14, "strain energy of the fixed cell, eV": 0.0, "atoms around the guest (x y z from it, Å)": "Al 0.00 -1.94 -1.95; Al 1.94 0.00 -1.95; Al 0.00 -1.94 1.95; Al -1.94 0.00 -1.95; Al 1.94 0.00 1.95; Al 0.00 1.94 -1.95; Al 0.00 1.94 1.95; Al -1.94 0.00 1.95; Sc 2.07 -2.07 0.00; Sc -2.07 -2.07 0.00; Sc 2.07 2.07 0.00; Sc -2.07 2.07 0.00"}}, "on the Sc site": {"solution energy, eV": {"against pure Sc": {"r²SCAN": 2.36, "PBEsol": 2.47, "RPBE": 2.14, "optB86b-vdW": 2.4}, "Al-rich": {"r²SCAN": 0.4, "PBEsol": 0.58, "RPBE": 0.39, "optB86b-vdW": 0.48}, "Sc-rich": {"r²SCAN": 2.36, "PBEsol": 2.47, "RPBE": 2.14, "optB86b-vdW": 2.4}}, "agreement": "r²SCAN, PBEsol, RPBE and optB86b-vdW put its value against pure Sc from 2.14 to 2.47 eV, a spread of 14% of r²SCAN's value.", "in r²SCAN": {"guest's nearest atoms' distances, Å": {"Al": [2.51, 2.51, 2.52, 2.53, 2.8, 2.82, 2.82, 2.84, 3.21, 3.22, 3.24, 3.25]}, "guest's Bader charge, e": -3.95, "guest's Bader volume, Å³": 34.5, "guest's moment, μB": 0.0, "relaxation volume, Å³": -5.8, "those distances in the perfect crystal, Å": {"Al": [2.89, 2.89, 2.89, 2.89, 2.89, 2.89, 2.89, 2.89, 2.89, 2.89, 2.89, 2.89]}, "guest's distance from the site, Å": 0.59, "largest move of a host atom, Å": 0.14, "strain energy of the fixed cell, eV": 0.01, "atoms around the guest (x y z from it, Å)": "Al 0.01 -2.04 1.47; Al -2.04 0.02 1.47; Al 2.06 0.02 1.46; Al 0.01 2.07 1.45; Al -1.94 -1.93 -0.58; Al 1.96 -1.93 -0.58; Al -1.93 1.97 -0.58; Al 1.96 1.97 -0.58; Al 0.02 -1.93 -2.57; Al -1.94 0.02 -2.57; Al 1.97 0.02 -2.57; Al 0.02 1.98 -2.57"}}}, "compared": {"Al-rich": {"lowest of these sites": {"r²SCAN": "Al site", "PBEsol": "Al site", "RPBE": "Al site", "optB86b-vdW": "Al site"}, "each route's highest saddle over the guest on its lowest site, eV": {"by Al vacancies": {"r²SCAN": 3.86, "PBEsol": 3.87, "RPBE": 3.45, "optB86b-vdW": 3.65}}}, "Sc-rich": {"lowest of these sites": {"r²SCAN": "Al site", "PBEsol": "Al site", "RPBE": "Al site", "optB86b-vdW": "Al site"}, "each route's highest saddle over the guest on its lowest site, eV": {"by Al vacancies": {"r²SCAN": 3.21, "PBEsol": 3.24, "RPBE": 2.87, "optB86b-vdW": 3.01}}}}, "run_times": ["r²SCAN relaxation of the perfect supercell, in our DFT code (108 atoms): 33 s on 16 vCPUs (AMD EPYC).", "r²SCAN single points at the full cutoff, on the fine mesh with a search for lower electronic states, and on the coarse mesh, in our DFT code (108 atoms): 932 s on 16 vCPUs (Intel Xeon).", "single points in PBEsol, RPBE, optB86b-vdW, in our DFT code (108 atoms): 152 s on 8 vCPUs (AMD EPYC).", "relaxations of a reference crystal or molecule in each functional, in our DFT code, 8 runs (1 to 4 atoms): 6 to 34 s each on 8 vCPUs (AMD EPYC).", "a search for single sites' forms with the learned potential PET-OMat-S 1.0, which only proposes structures, 2 runs (108 atoms): 39 to 75 s each on 4 vCPUs (AMD EPYC).", "r²SCAN relaxations of one site, in our DFT code, 2 runs (108 atoms): 143 to 338 s each on 8 vCPUs (Intel Xeon 6975P-C, Intel Xeon Platinum 8488C).", "r²SCAN single points at the full cutoff, on the fine mesh with a search for lower electronic states, and on the coarse mesh, in our DFT code, 2 runs (108 atoms): 28 to 31 s each on one H100.", "single points in PBEsol, RPBE, optB86b-vdW, in our DFT code, 2 runs (108 atoms): 10 s each on one H100."]}